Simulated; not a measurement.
{"formula": "Y3RuPt2", "space_group": "P4/mmm", "property": "Bader charges", "method": {"name": "r²SCAN, with Bader's analysis of the density", "program": "our DFT code", "known_error": "In our tests on over 100 crystals, our DFT code's and VASP's mean charges of an element differed by 0.01 e in the median, and by about 0.3 e at most, in perchlorates, where our DFT code's match a calculation with all the electrons."}, "notes": ["Sites are numbered by element in the order of the structure's list, and are given only where an element's atoms differ by 0.05 e or more.", "A Bader charge is not an oxidation state: in a salt it's usually smaller, and in an alloy it also counts how the atoms share the space.", "Our own script averages the atoms' charges, and gives any maximum of the density on a bond between two like atoms of a non-metal or metalloid to those atoms.", "Electrons between the atoms, as in an electride, count as an atom's unless the density has a maximum there.", "The values leave out spin–orbit coupling."], "structure": {"cell": {"a": 3.444, "c": 10.388}, "sites": [["Y", "1a", 0, 0, 0], ["Y", "2g", 0, 0, 0.3396], ["Ru", "1d", 0.5, 0.5, 0.5], ["Pt", "2h", 0.5, 0.5, 0.1677]], "relaxed_in": "r²SCAN", "starting_structure": "a calculated one from the Alexandria database"}, "values": {"mean_charges_e": {"Y": 1.67, "Ru": -1.63, "Pt": -1.68}, "charges_of_unlike_sites_e": {"Y1": 1.76, "Y2": 1.62}, "mean_basin_volumes_Å3": {"Y": 14.3, "Ru": 25.7, "Pt": 27.3}}, "ground_state": {"method": "r²SCAN", "program": "our DFT code", "energy_above_hull_meV_per_atom": 30, "magnetic_order": "none"}, "run_times": {"this_property": ["Our DFT code, r²SCAN single point with Bader charges (6 atoms, 726 k-points): 18 s on 4 vCPUs (AMD EPYC)."]}}